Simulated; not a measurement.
{"formula": "Na2ZrSi4O11·2H2O", "space_group": "P2_1/c", "property": "relaxed structure and formation energy", "method": {"name": "r²SCAN", "program": "dft", "known_error": "On oxides and halides in our tests, it missed measured formation enthalpies by 0.07 eV per atom and volumes by 1% on average. Its competing phases and elements may have used any of our builds. Put on one zero, their energies agreed within 0.13 meV per atom in nine of ten, but about one magnetic run in fifty ended in another state."}, "notes": ["A learned potential took the relaxation's first steps, and DFT finished it. No distortion of lower symmetry was looked for, except any that an order of spins or orbitals brings, so the crystal may be unstable against one.", "The hull is built from a list of measured and predicted phases of these elements, in the same method. Most of those were relaxed by a learned potential and then loosely by DFT, which in a few left the potential's cell as it was.", "In our tests the cohesive energies of 22 transition metals missed by 0.4 eV per atom on average, and a compound carries its elements' errors in proportion.", "A label such as H1 counts that element's sites, in the structure's order.", "Our list of phases has no other structure of this formula, so none was compared.", "The relaxed crystal is itself among the listed phases, one from the Materials Project.", "The gap in r²SCAN is typically 20 to 30% too narrow, by our tests."], "values": {"formation_energy_eV_per_atom": -2.533, "energy_above_hull_meV_per_atom": 0, "cohesive_energy_eV_per_atom": 5.57, "band_gap_eV": 5.69, "gap_is_direct": false, "least_direct_gap_eV": 5.77, "density_g_per_cm3": 2.72, "volume_Å3_per_atom": 11.73, "magnetic_order": "none", "dimensions_of_bonding": 3, "is_polar": false, "nearest_neighbours_Å": {"H–O": 0.97, "Si–O": 1.6, "Zr–O": 2.07, "Na–O": 2.35}, "neighbours": {"Na": "6 O at 2.35 to 2.51 Å", "Zr": "6 O (2 at 2.07, 2 at 2.09 and 2 at 2.11 Å) [ZrO₆ octahedron]", "H1 and H2": "1 O at 0.97 Å, facing 1 O at 1.80 to 1.88 Å (O–H···O 143 to 168°)", "Si1 and Si2": "4 O at 1.60 to 1.66 Å [SiO₄ tetrahedron, angles 103 to 115°]", "O1": "2 Si at 1.62 Å (180° apart)", "O2, O3 and O4": "1 Si at 1.60 to 1.61 Å, 1 Zr at 2.07 to 2.11 Å (Si–O–Zr 131 to 145°) and 1 Na at 2.37 to 2.44 Å", "O5": "2 Si at 1.62 and 1.65 Å (144° apart) and 1 Na at 2.45 Å", "O6": "2 Si at 1.64 and 1.66 Å (131° apart)", "O7": "2 H at 0.97 Å (107° apart) and 2 Na at 2.35 and 2.51 Å (Na–O–Na 108°)"}, "shortest_distances_of_other_pairs_Å": {"Si–Si": 3.01, "Na–Si": 3.05, "Zr–Si": 3.37, "Na–Zr": 3.37, "Na–Na": 3.94}, "lowest_mixture_of_other_formulas": [{"formula": "NaSi2O4(OH)·H2O", "space_group": "Fdd2", "share_of_atoms": 0.667, "formation_energy_eV_per_atom": -2.179, "structure_is_from": "the Materials Project"}, {"formula": "ZrSiO4", "space_group": "I4_1/amd", "share_of_atoms": 0.167, "formation_energy_eV_per_atom": -3.422, "structure_is_from": "the Materials Project"}, {"formula": "Na2ZrSi2O7", "space_group": "P-1", "share_of_atoms": 0.167, "formation_energy_eV_per_atom": -3.004, "structure_is_from": "the Materials Project"}], "energy_above_that_mixture_meV_per_atom": -9}, "structure": {"cell": {"a": 9.187, "b": 8.819, "c": 7.566, "beta": 113.33}, "sites": [["Na", "4e", 0.2062, 0.1873, 0.7127], ["Zr", "2a", 0, 0, 0], ["H", "4e", 0.3445, 0.1114, 0.1061], ["H", "4e", 0.4813, 0.21, 0.0918], ["Si", "4e", 0.1687, 0.6569, 0.1995], ["Si", "4e", 0.3185, 0.5585, 0.9133], ["O", "2d", 0.5, 0, 0.5], ["O", "4e", 0.0286, 0.7333, 0.5643], ["O", "4e", 0.1153, 0.533, 0.3165], ["O", "4e", 0.2155, 0.0425, 0.2308], ["O", "4e", 0.25, 0.5537, 0.081], ["O", "4e", 0.3153, 0.7363, 0.847], ["O", "4e", 0.3666, 0.1996, 0.0437]], "relaxed_in": "r²SCAN", "before_relaxation": {"source": "a calculated one from the Materials Project", "space_group": "P2_1/c", "cell": {"a": 9.236, "b": 8.932, "c": 7.658, "beta": 112.85}, "sites": [["Na", "4e", 0.2088, 0.1881, 0.7106], ["Zr", "2a", 0, 0, 0], ["H", "4e", 0.3495, 0.1006, 0.0966], ["H", "4e", 0.4884, 0.1978, 0.0809], ["Si", "4e", 0.1686, 0.6576, 0.1986], ["Si", "4e", 0.3187, 0.559, 0.9111], ["O", "2d", 0.5, 0, 0.5], ["O", "4e", 0.0275, 0.7333, 0.5663], ["O", "4e", 0.1156, 0.5341, 0.3162], ["O", "4e", 0.2174, 0.0422, 0.2296], ["O", "4e", 0.2491, 0.5546, 0.0785], ["O", "4e", 0.3158, 0.7362, 0.8451], ["O", "4e", 0.3731, 0.1847, 0.0298]]}}, "notes_on_the_results": {"notes": ["Through its 6 O, Na shares edges with 1 Zr and 1 Si, and corners with 2 Na (Na–O–Na 108°), 1 Zr and 3 Si. Through its 6 O, Zr shares edges with 2 Na, and corners with 2 Na and 6 Si. Through its 4 O, Si1 shares an edge with 1 Na, and corners with 1 Na, 2 Zr and 2 Si (Si–O–Si 131 to 144°). Through its 4 O, Si2 shares corners with 2 Na, 1 Zr and 3 Si (Si–O–Si 131 to 180°).", "The formation energy is relative to bcc Na, ω-Zr (lower in r²SCAN than its usual form), H₂ molecules, diamond Si and O₂ molecules.", "No moments survive from a start with parallel spins.", "The band gap is indirect, from a point near k = (0.11, 0.04, −0.47) to Γ. The least direct gap lies at Γ. Here k is in the reciprocal axes of the conventional cell."]}, "run_times": {"relaxation_and_ground_state": ["The learned potential PET-MAD, first guess at the structure, which DFT may not use (48 atoms): 29 s on 4 vCPUs (AMD EPYC).", "r²SCAN single point, 2 runs (48 atoms): 13 s (20 k-points, spin-polarised) and 21 s (72 k-points) on 16 vCPUs (Intel Xeon).", "r²SCAN relaxation (48 atoms, 20 k-points, 6 steps): 38 s on 16 vCPUs (Intel Xeon).", "r²SCAN single point with band energies, 3 runs (48 atoms, 20 k-points): from 20 s (bands at 27 k-points) to 37 s (bands at 54 k-points) on 16 vCPUs (Intel Xeon), summing to 78 s.", "Together these used 42 vCPU-minutes."]}}